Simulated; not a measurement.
{"formula": "KNaSiF6", "space_group": "Pnma", "property": "infrared spectrum", "method": {"name": "r²SCAN, from the harmonic vibrations at Γ and the Born charges", "program": "dft", "known_error": "In our tests of r²SCAN on 200 measured infrared and Raman lines of 41 crystals, half of the frequencies were within 1.6% and nine in ten within 7%, soft ones worst, but no intensity was compared with a measurement."}, "notes": ["By symmetry, the optical modes are 16Ag + 11B1g + 16B2g + 11B3g, seen in Raman spectra alone; 15B1u + 10B2u + 15B3u, seen in infrared spectra alone; and 11Au, seen in neither.", "Only a few kinds of bond are examined in naming a mode's motion, so it may also stretch others.", "The lines are at their harmonic, transverse frequencies, and a negative one is imaginary. Stability away from Γ wasn't calculated. Intensities are areas, averaged over directions and for a mole of the formula as it's written. A relative one has the largest as 100, and is null where symmetry forbids the line. Brackets give the direction of the field that is absorbed. Only the main shares of the kinetic energy are given.", "The remaining notes are on the crystal's structure and ground state.", "The gap of a halide in r²SCAN is typically 25 to 35% too narrow, by our tests."], "caution": "Some of these results are doubtful; see the notes after them.", "values": {"infrared_active_lines": 40, "strongest_line_cm-1": null, "as_calculated_for_the_unstable_structure": {"strongest_line_cm-1": 735, "its_intensity_km_per_mol": 552, "total_intensity_km_per_mol": 2287, "highest_polar_longitudinal_frequency_cm-1": 826, "lines": [{"frequency_cm-1": -53, "symmetry": "B1g", "relative_intensity": null, "raman_active": true, "kinetic_energy": "F 95%", "motion": "turns SiF₆ groups"}, {"frequency_cm-1": -48, "symmetry": "B3g", "relative_intensity": null, "raman_active": true, "kinetic_energy": "F 97%", "motion": "turns SiF₆ groups"}, {"frequency_cm-1": 18, "symmetry": "Au", "relative_intensity": null, "raman_active": false, "kinetic_energy": "F 95%", "motion": "turns SiF₆ groups"}, {"frequency_cm-1": 35, "symmetry": "B2u (∥ b)", "relative_intensity": 3, "raman_active": false, "kinetic_energy": "F 92%", "motion": "turns SiF₆ groups"}, {"frequency_cm-1": 51, "symmetry": "B1g", "relative_intensity": null, "raman_active": true, "kinetic_energy": "F 87%", "motion": "turns SiF₆ groups"}, {"frequency_cm-1": 52, "symmetry": "B2g", "relative_intensity": null, "raman_active": true, "kinetic_energy": "F 90%", "motion": "turns SiF₆ groups"}, {"frequency_cm-1": 53, "symmetry": "Ag", "relative_intensity": null, "raman_active": true, "kinetic_energy": "F 87%", "motion": "turns SiF₆ groups"}, {"frequency_cm-1": 57, "symmetry": "Au", "relative_intensity": null, "raman_active": false, "kinetic_energy": "F 72%, Na 15%"}, {"frequency_cm-1": 58, "symmetry": "B3u (∥ a)", "relative_intensity": 2, "raman_active": false, "kinetic_energy": "F 81%", "motion": "turns SiF₆ groups"}, {"frequency_cm-1": 59, "symmetry": "B3g", "relative_intensity": null, "raman_active": true, "kinetic_energy": "F 78%"}, {"frequency_cm-1": 68, "symmetry": "B2u (∥ b)", "relative_intensity": 0, "raman_active": false, "kinetic_energy": "F 78%, K 16%", "motion": "turns SiF₆ groups"}, {"frequency_cm-1": 71, "symmetry": "B1u (∥ c)", "relative_intensity": 0, "raman_active": false, "kinetic_energy": "F 55%, Na 22%", "motion": "shifts SiF₆ groups"}, {"frequency_cm-1": 75, "symmetry": "B1u (∥ c)", "relative_intensity": 0, "raman_active": false, "kinetic_energy": "F 87%", "motion": "turns SiF₆ groups"}, {"frequency_cm-1": 77, "symmetry": "Ag", "relative_intensity": null, "raman_active": true, "kinetic_energy": "F 68%", "motion": "shifts SiF₆ groups"}, {"frequency_cm-1": 78, "symmetry": "B2g", "relative_intensity": null, "raman_active": true, "kinetic_energy": "F 49%, K 34%, Si 17%", "motion": "shifts SiF₆ groups"}, {"frequency_cm-1": 81, "symmetry": "Au", "relative_intensity": null, "raman_active": false, "kinetic_energy": "F 71%, K 19%"}, {"frequency_cm-1": 93, "symmetry": "B1g", "relative_intensity": null, "raman_active": true, "kinetic_energy": "F 73%"}, {"frequency_cm-1": 95, "symmetry": "B3g", "relative_intensity": null, "raman_active": true, "kinetic_energy": "F 90%", "motion": "turns SiF₆ groups"}, {"frequency_cm-1": 97, "symmetry": "Ag", "relative_intensity": null, "raman_active": true, "kinetic_energy": "F 60%, K 18%", "motion": "shifts SiF₆ groups"}, {"frequency_cm-1": 112, "symmetry": "B3u (∥ a)", "relative_intensity": 2, "raman_active": false, "kinetic_energy": "F 45%, K 35%", "motion": "shifts SiF₆ groups"}, {"frequency_cm-1": 117, "symmetry": "Ag", "relative_intensity": null, "raman_active": true, "kinetic_energy": "K 91%"}, {"frequency_cm-1": 120, "symmetry": "B3g", "relative_intensity": null, "raman_active": true, "kinetic_energy": "K 94%"}, {"frequency_cm-1": 121, "symmetry": "Au", "relative_intensity": null, "raman_active": false, "kinetic_energy": "K 71%, F 24%"}, {"frequency_cm-1": 122, "symmetry": "B1g", "relative_intensity": null, "raman_active": true, "kinetic_energy": "K 73%"}, {"frequency_cm-1": 127, "symmetry": "B2g", "relative_intensity": null, "raman_active": true, "kinetic_energy": "F 58%, Na 27%"}, {"frequency_cm-1": 131, "symmetry": "B3u (∥ a)", "relative_intensity": 7, "raman_active": false, "kinetic_energy": "K 46%, F 38%"}, {"frequency_cm-1": 134, "symmetry": "B2g", "relative_intensity": null, "raman_active": true, "kinetic_energy": "K 59%, F 24%"}, {"frequency_cm-1": 138, "symmetry": "B1u (∥ c)", "relative_intensity": 1, "raman_active": false, "kinetic_energy": "K 57%, F 31%"}, {"frequency_cm-1": 140, "symmetry": "B2u (∥ b)", "relative_intensity": 12, "raman_active": false, "kinetic_energy": "K 61%, F 37%"}, {"frequency_cm-1": 141, "symmetry": "Au", "relative_intensity": null, "raman_active": false, "kinetic_energy": "Na 72%, F 23%"}, {"frequency_cm-1": 144, "symmetry": "Ag", "relative_intensity": null, "raman_active": true, "kinetic_energy": "Na 81%"}, {"frequency_cm-1": 146, "symmetry": "B2u (∥ b)", "relative_intensity": 13, "raman_active": false, "kinetic_energy": "Na 75%, F 23%"}, {"frequency_cm-1": 152, "symmetry": "B2g", "relative_intensity": null, "raman_active": true, "kinetic_energy": "Na 64%, F 21%"}, {"frequency_cm-1": 152, "symmetry": "B1g", "relative_intensity": null, "raman_active": true, "kinetic_energy": "Na 71%, F 19%"}, {"frequency_cm-1": 152, "symmetry": "B3u (∥ a)", "relative_intensity": 2, "raman_active": false, "kinetic_energy": "Na 57%, K 36%"}, {"frequency_cm-1": 155, "symmetry": "B3g", "relative_intensity": null, "raman_active": true, "kinetic_energy": "Na 75%, F 19%"}, {"frequency_cm-1": 162, "symmetry": "B1u (∥ c)", "relative_intensity": 6, "raman_active": false, "kinetic_energy": "K 52%, Na 29%, F 17%"}, {"frequency_cm-1": 162, "symmetry": "B2g", "relative_intensity": null, "raman_active": true, "kinetic_energy": "K 53%, Na 39%"}, {"frequency_cm-1": 167, "symmetry": "B3u (∥ a)", "relative_intensity": 12, "raman_active": false, "kinetic_energy": "K 49%, F 31%, Na 18%"}, {"frequency_cm-1": 168, "symmetry": "Ag", "relative_intensity": null, "raman_active": true, "kinetic_energy": "K 68%, Na 22%"}, {"frequency_cm-1": 181, "symmetry": "B1u (∥ c)", "relative_intensity": 13, "raman_active": false, "kinetic_energy": "Na 62%, K 18%, F 16%"}, {"frequency_cm-1": 184, "symmetry": "Ag", "relative_intensity": null, "raman_active": true, "kinetic_energy": "Na 65%, F 23%"}, {"frequency_cm-1": 184, "symmetry": "B3u (∥ a)", "relative_intensity": 0, "raman_active": false, "kinetic_energy": "Na 87%"}, {"frequency_cm-1": 188, "symmetry": "B1u (∥ c)", "relative_intensity": 0, "raman_active": false, "kinetic_energy": "Na 59%, K 36%"}, {"frequency_cm-1": 200, "symmetry": "B2g", "relative_intensity": null, "raman_active": true, "kinetic_energy": "Na 48%, K 41%"}, {"frequency_cm-1": 257, "symmetry": "B2u (∥ b)", "relative_intensity": 0, "raman_active": false, "kinetic_energy": "F 100%", "motion": "bends SiF₆ groups"}, {"frequency_cm-1": 258, "symmetry": "Au", "relative_intensity": null, "raman_active": false, "kinetic_energy": "F 100%", "motion": "bends SiF₆ groups"}, {"frequency_cm-1": 258, "symmetry": "B3g", "relative_intensity": null, "raman_active": true, "kinetic_energy": "F 99%", "motion": "bends SiF₆ groups"}, {"frequency_cm-1": 262, "symmetry": "B1u (∥ c)", "relative_intensity": 0, "raman_active": false, "kinetic_energy": "F 98%", "motion": "bends SiF₆ groups"}, {"frequency_cm-1": 265, "symmetry": "B1g", "relative_intensity": null, "raman_active": true, "kinetic_energy": "F 99%", "motion": "bends SiF₆ groups"}, {"frequency_cm-1": 266, "symmetry": "B2u (∥ b)", "relative_intensity": 0, "raman_active": false, "kinetic_energy": "F 99%", "motion": "bends SiF₆ groups"}, {"frequency_cm-1": 267, "symmetry": "B2g", "relative_intensity": null, "raman_active": true, "kinetic_energy": "F 98%", "motion": "bends SiF₆ groups"}, {"frequency_cm-1": 267, "symmetry": "Ag", "relative_intensity": null, "raman_active": true, "kinetic_energy": "F 98%", "motion": "bends SiF₆ groups"}, {"frequency_cm-1": 268, "symmetry": "B3u (∥ a)", "relative_intensity": 0, "raman_active": false, "kinetic_energy": "F 97%", "motion": "bends SiF₆ groups"}, {"frequency_cm-1": 270, "symmetry": "B3g", "relative_intensity": null, "raman_active": true, "kinetic_energy": "F 98%", "motion": "bends SiF₆ groups"}, {"frequency_cm-1": 272, "symmetry": "Au", "relative_intensity": null, "raman_active": false, "kinetic_energy": "F 98%", "motion": "bends SiF₆ groups"}, {"frequency_cm-1": 273, "symmetry": "B1g", "relative_intensity": null, "raman_active": true, "kinetic_energy": "F 97%", "motion": "bends SiF₆ groups"}, {"frequency_cm-1": 386, "symmetry": "Au", "relative_intensity": null, "raman_active": false, "kinetic_energy": "F 100%", "motion": "bends SiF₆ groups"}, {"frequency_cm-1": 389, "symmetry": "B3u (∥ a)", "relative_intensity": 0, "raman_active": false, "kinetic_energy": "F 99%", "motion": "bends SiF₆ groups"}, {"frequency_cm-1": 390, "symmetry": "B2u (∥ b)", "relative_intensity": 0, "raman_active": false, "kinetic_energy": "F 100%", "motion": "bends SiF₆ groups"}, {"frequency_cm-1": 393, "symmetry": "B1g", "relative_intensity": null, "raman_active": true, "kinetic_energy": "F 100%", "motion": "bends SiF₆ groups"}, {"frequency_cm-1": 398, "symmetry": "B2g", "relative_intensity": null, "raman_active": true, "kinetic_energy": "F 100%", "motion": "bends SiF₆ groups"}, {"frequency_cm-1": 398, "symmetry": "B3g", "relative_intensity": null, "raman_active": true, "kinetic_energy": "F 100%", "motion": "bends SiF₆ groups"}, {"frequency_cm-1": 399, "symmetry": "B1u (∥ c)", "relative_intensity": 0, "raman_active": false, "kinetic_energy": "F 99%", "motion": "bends SiF₆ groups"}, {"frequency_cm-1": 399, "symmetry": "Ag", "relative_intensity": null, "raman_active": true, "kinetic_energy": "F 100%", "motion": "bends SiF₆ groups"}, {"frequency_cm-1": 409, "symmetry": "Ag", "relative_intensity": null, "raman_active": true, "kinetic_energy": "F 100%", "motion": "bends SiF₆ groups"}, {"frequency_cm-1": 410, "symmetry": "B2g", "relative_intensity": null, "raman_active": true, "kinetic_energy": "F 100%", "motion": "bends SiF₆ groups"}, {"frequency_cm-1": 412, "symmetry": "B3u (∥ a)", "relative_intensity": 0, "raman_active": false, "kinetic_energy": "F 100%", "motion": "bends SiF₆ groups"}, {"frequency_cm-1": 412, "symmetry": "B1u (∥ c)", "relative_intensity": 0, "raman_active": false, "kinetic_energy": "F 100%", "motion": "bends SiF₆ groups"}, {"frequency_cm-1": 468, "symmetry": "Ag", "relative_intensity": null, "raman_active": true, "kinetic_energy": "F 81%, Si 19%", "motion": "bends SiF₆ groups"}, {"frequency_cm-1": 472, "symmetry": "B1u (∥ c)", "relative_intensity": 12, "raman_active": false, "kinetic_energy": "F 80%, Si 20%", "motion": "bends SiF₆ groups"}, {"frequency_cm-1": 476, "symmetry": "B3u (∥ a)", "relative_intensity": 10, "raman_active": false, "kinetic_energy": "F 80%, Si 19%", "motion": "bends SiF₆ groups"}, {"frequency_cm-1": 476, "symmetry": "B2g", "relative_intensity": null, "raman_active": true, "kinetic_energy": "F 85%", "motion": "bends SiF₆ groups"}, {"frequency_cm-1": 477, "symmetry": "Au", "relative_intensity": null, "raman_active": false, "kinetic_energy": "F 90%", "motion": "bends SiF₆ groups"}, {"frequency_cm-1": 477, "symmetry": "Ag", "relative_intensity": null, "raman_active": true, "kinetic_energy": "F 96%", "motion": "stretches Si–F antisymmetrically"}, {"frequency_cm-1": 478, "symmetry": "B2u (∥ b)", "relative_intensity": 9, "raman_active": false, "kinetic_energy": "F 84%, Si 15%", "motion": "bends SiF₆ groups"}, {"frequency_cm-1": 478, "symmetry": "B1u (∥ c)", "relative_intensity": 0, "raman_active": false, "kinetic_energy": "F 78%, Si 21%", "motion": "bends SiF₆ groups"}, {"frequency_cm-1": 481, "symmetry": "B3g", "relative_intensity": null, "raman_active": true, "kinetic_energy": "F 83%, Si 17%", "motion": "bends SiF₆ groups"}, {"frequency_cm-1": 482, "symmetry": "B2g", "relative_intensity": null, "raman_active": true, "kinetic_energy": "F 100%", "motion": "stretches Si–F antisymmetrically"}, {"frequency_cm-1": 483, "symmetry": "B1g", "relative_intensity": null, "raman_active": true, "kinetic_energy": "F 88%", "motion": "bends SiF₆ groups"}, {"frequency_cm-1": 487, "symmetry": "B3u (∥ a)", "relative_intensity": 2, "raman_active": false, "kinetic_energy": "F 86%", "motion": "bends SiF₆ groups"}, {"frequency_cm-1": 491, "symmetry": "B2g", "relative_intensity": null, "raman_active": true, "kinetic_energy": "F 87%", "motion": "bends SiF₆ groups"}, {"frequency_cm-1": 492, "symmetry": "Au", "relative_intensity": null, "raman_active": false, "kinetic_energy": "F 89%", "motion": "stretches Si–F antisymmetrically"}, {"frequency_cm-1": 493, "symmetry": "B1g", "relative_intensity": null, "raman_active": true, "kinetic_energy": "F 92%", "motion": "stretches Si–F antisymmetrically"}, {"frequency_cm-1": 494, "symmetry": "B2u (∥ b)", "relative_intensity": 3, "raman_active": false, "kinetic_energy": "F 94%", "motion": "stretches Si–F antisymmetrically"}, {"frequency_cm-1": 495, "symmetry": "B3g", "relative_intensity": null, "raman_active": true, "kinetic_energy": "F 97%", "motion": "stretches Si–F antisymmetrically"}, {"frequency_cm-1": 496, "symmetry": "Ag", "relative_intensity": null, "raman_active": true, "kinetic_energy": "F 86%", "motion": "bends SiF₆ groups"}, {"frequency_cm-1": 499, "symmetry": "B3u (∥ a)", "relative_intensity": 0, "raman_active": false, "kinetic_energy": "F 98%", "motion": "stretches Si–F antisymmetrically"}, {"frequency_cm-1": 511, "symmetry": "B1u (∥ c)", "relative_intensity": 0, "raman_active": false, "kinetic_energy": "F 99%", "motion": "stretches Si–F antisymmetrically"}, {"frequency_cm-1": 657, "symmetry": "B1u (∥ c)", "relative_intensity": 3, "raman_active": false, "kinetic_energy": "F 98%", "motion": "stretches Si–F symmetrically"}, {"frequency_cm-1": 659, "symmetry": "B3u (∥ a)", "relative_intensity": 0, "raman_active": false, "kinetic_energy": "F 99%", "motion": "stretches Si–F symmetrically"}, {"frequency_cm-1": 660, "symmetry": "Ag", "relative_intensity": null, "raman_active": true, "kinetic_energy": "F 98%", "motion": "stretches Si–F symmetrically"}, {"frequency_cm-1": 661, "symmetry": "B2g", "relative_intensity": null, "raman_active": true, "kinetic_energy": "F 98%", "motion": "stretches Si–F symmetrically"}, {"frequency_cm-1": 707, "symmetry": "B1u (∥ c)", "relative_intensity": 70, "raman_active": false, "kinetic_energy": "Si 58%, F 42%", "motion": "stretches Si–F antisymmetrically"}, {"frequency_cm-1": 708, "symmetry": "Ag", "relative_intensity": null, "raman_active": true, "kinetic_energy": "Si 59%, F 41%", "motion": "stretches Si–F antisymmetrically"}, {"frequency_cm-1": 718, "symmetry": "B3u (∥ a)", "relative_intensity": 96, "raman_active": false, "kinetic_energy": "Si 61%, F 39%", "motion": "stretches Si–F antisymmetrically"}, {"frequency_cm-1": 735, "symmetry": "B2u (∥ b)", "relative_intensity": 100, "raman_active": false, "kinetic_energy": "Si 61%, F 39%", "motion": "stretches Si–F antisymmetrically"}, {"frequency_cm-1": 741, "symmetry": "B3g", "relative_intensity": null, "raman_active": true, "kinetic_energy": "Si 61%, F 38%", "motion": "stretches Si–F antisymmetrically"}, {"frequency_cm-1": 742, "symmetry": "Au", "relative_intensity": null, "raman_active": false, "kinetic_energy": "Si 61%, F 38%", "motion": "stretches Si–F antisymmetrically"}, {"frequency_cm-1": 746, "symmetry": "B2g", "relative_intensity": null, "raman_active": true, "kinetic_energy": "Si 62%, F 38%", "motion": "stretches Si–F antisymmetrically"}, {"frequency_cm-1": 747, "symmetry": "B1u (∥ c)", "relative_intensity": 26, "raman_active": false, "kinetic_energy": "Si 59%, F 41%", "motion": "stretches Si–F antisymmetrically"}, {"frequency_cm-1": 750, "symmetry": "B1g", "relative_intensity": null, "raman_active": true, "kinetic_energy": "Si 62%, F 37%", "motion": "stretches Si–F antisymmetrically"}, {"frequency_cm-1": 756, "symmetry": "Ag", "relative_intensity": null, "raman_active": true, "kinetic_energy": "Si 61%, F 39%", "motion": "stretches Si–F antisymmetrically"}, {"frequency_cm-1": 798, "symmetry": "B3u (∥ a)", "relative_intensity": 7, "raman_active": false, "kinetic_energy": "Si 62%, F 37%", "motion": "stretches Si–F antisymmetrically"}, {"frequency_cm-1": 820, "symmetry": "B2g", "relative_intensity": null, "raman_active": true, "kinetic_energy": "Si 63%, F 36%", "motion": "stretches Si–F antisymmetrically"}]}}, "structure": {"cell": {"a": 9.34, "b": 5.397, "c": 9.606}, "sites": [["K", "4c", 0.0216, 0.25, 0.1744], ["Na", "4c", 0.3754, 0.25, 0.9486], ["Si", "4c", 0.2298, 0.25, 0.5781], ["F", "4c", 0.1096, 0.25, 0.4424], ["F", "4c", 0.3479, 0.25, 0.7112], ["F", "8d", 0.1307, 0.0269, 0.654], ["F", "8d", 0.1754, 0.5273, -0.0056]], "relaxed_in": "r²SCAN", "starting_structure": "a measured one from the Crystallography Open Database"}, "ground_state": {"method": "r²SCAN", "program": "dft", "energy_above_hull_meV_per_atom": 6, "magnetic_order": "none"}, "notes_on_the_results": {"notes": ["The second strongest line, at 718 cm⁻¹, is 96% as strong as the strongest, so a small error could make them change places. No line or strength counts as a value, since the structure is unstable.", "The Born charges, as means over directions and each element's atoms, are 1.19 for K, 1.08 for Na, 3.34 for Si and −0.93 for F. A line's dipole needn't follow from the mean Born charges, since their principal values run from −1.34 to −0.69 for F.", "An imaginary frequency means that in r²SCAN the crystal would distort along that vibration. Moving the atoms along the vibration at 53i cm⁻¹ would lower the space group to P2_1/c.", "The polar mode at 35 cm⁻¹ is so soft that a small error in the forces would move it far."]}, "run_times": {"this_property": ["r²SCAN DFPT Γ-point phonons, permittivity and Born charges with their ground state (36 atoms, 24 k-points, further k-points of its own for the field's response): 1.9 min on 16 vCPUs (Intel Xeon)."]}}